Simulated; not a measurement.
{"formula": "La2RuAg", "space_group": "Fm-3m", "property": "orbital make-up of the electronic states", "method": {"name": "r²SCAN, with Löwdin's projections of the states", "program": "our DFT code", "known_error": "In our tests on 61 crystals, our DFT code and VASP agreed within 0.05 eV on a centre and 1 point on a share nine times in ten, but another choice of orbitals often changes a share by 10 to 60% of itself, and typically moves a centre by 0.1 eV, or by 0.3 for an early metal's d and 0.7 for a metal's p."}, "notes": ["Our DFT code projects the states on free atoms' orbitals, made orthogonal by Löwdin's method, and our own script averages over energy, so counts and shares are approximate.", "A shell's centre is the mean energy of the middle 80% of its filled states, over all its element's atoms, and its marks are the means around their 10% and 90% points. Its count includes its share of the bonds, so a formally empty shell has one too.", "Energies are from the Fermi level, and states are counted down to −12 eV, or −17 for La 5d. A shell may have gaps between its marks, so its centre is a mean and needn't be a level. Weight in a distant band can pull a mark far out, and the centre too.", "Densities of states are of both spins, and are converged to about 5%, except beside narrow peaks and in dips. Those at the Fermi level are averaged over about 0.1 eV, so beside a steep edge they take in its tail.", "The rest of the states lies in shells that aren't named, such as most elements' outer s, or in no orbital, as between the atoms. Most metals' empty p shells aren't projected on, so their neighbours' counts and shares take in part of that weight.", "The d shell of La is wide enough to take in part of the neighbours' states, so its weight in the filled states and at the Fermi level can be too high.", "The f shell of La is empty in the free atom, so its count is mixed in from other states, and its weight in the filled states and at the Fermi level depends much on the projection."], "values": {"filled_shells": {"La 5d": {"electrons_per_atom": 2.2, "centre_eV": -2.0, "lower_mark_eV": -4.5, "upper_mark_eV": -0.6}, "La 4f": {"electrons_per_atom": 0.2, "centre_eV": -1.49, "lower_mark_eV": -4.0, "upper_mark_eV": -0.4}, "Ru 4d": {"electrons_per_atom": 7.5, "centre_eV": -1.54, "lower_mark_eV": -2.2, "upper_mark_eV": -0.9}, "Ag 4d": {"electrons_per_atom": 9.7, "centre_eV": -5.43, "lower_mark_eV": -5.5, "upper_mark_eV": -5.2}}, "states_at_the_fermi_level_per_eV_per_atom": 0.68, "mean_states_per_eV_per_atom_in_ranges_from_the_fermi_level": {"−1.5 to 0 eV": 0.96, "−0.3 to 0 eV": 0.5, "0 to 0.3 eV": 0.85, "0 to 1.5 eV": 0.93}, "shares_at_the_fermi_level_percent": {"La 5d": 45, "Ru 4d": 25, "La 4f": 7, "Ag 4d": 2, "the rest": 21}, "states_at_the_fermi_level_per_eV_per_atom_of_its_element": {"La 5d": 0.61, "La 4f": 0.093, "Ru 4d": 0.69, "Ag 4d": 0.05}}, "structure": {"cell": {"a": 7.334}, "sites": [["La", "8c", 0.25, 0.25, 0.25], ["Ru", "4a", 0, 0, 0], ["Ag", "4b", 0.5, 0.5, 0.5]], "relaxed_in": "r²SCAN", "starting_structure": "a calculated one from the Alexandria database"}, "ground_state": {"method": "r²SCAN", "program": "our DFT code", "energy_above_hull_meV_per_atom": 98, "magnetic_order": "none"}, "notes_on_the_results": {"notes": ["Within 1.5 eV of the Fermi level the density of states, per eV and atom and averaged over about 0.1 eV, is highest (3.25) at the lower end of that range. Within 1.5 eV of the Fermi level it is lowest (0.26) at −0.45 eV."]}, "run_times": {"this_property": ["Our DFT code, r²SCAN single point with density of states (4 atoms, 9×9×9 k-mesh, 16×16×16 k-mesh for the density of states): 25 s on 4 vCPUs (Intel Xeon)."]}}